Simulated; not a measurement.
{"formula": "SrCrTeO6", "space_group": "P312", "property": "surface energy and band edges", "of": {"face": "(1 0 -1 0)", "terminations": ["O, with O at 0.10 Å and Cr at 0.32 Å beneath it as cut", "2 O, with Te at 0.22 Å beneath it as cut"]}, "method": {"name": "r²SCAN on a slab", "program": "dft"}, "notes": ["The cut breaks 7.3 Cr–O (1.95 to 1.98 Å) and 7.3 Te–O (1.91 to 1.98 Å) bonds per nm², for the two new faces together.", "The slab's two sides differ, so its energy and stress are their means, and any pair of numbers is in the order of the terminations.", "The slab is bare and stoichiometric. A learned potential (PET-OMat) chose its cut.", "The values leave out spin–orbit coupling.", "The remaining notes are on the crystal's structure and ground state.", "r²SCAN can choose the wrong magnetic order, or give one to a crystal that really has none."], "caution": "Some of these results are doubtful; see the notes after them.", "values": {"mean_surface_energy_J_per_m2": null, "ionisation_energy_eV": null, "electron_affinity_eV": null}, "structure": {"cell": {"a": 5.118, "c": 5.395}, "sites": [["Sr", "1a", 0, 0, 0], ["Cr", "1d", "1/3", "2/3", 0.5], ["Te", "1f", "2/3", "1/3", 0.5], ["O", "6l", 0.002, 0.3846, 0.7002]], "relaxed_in": "r²SCAN", "starting_structure": "a calculated one, made by putting other elements into a structure from the Materials Project or the Crystallography Open Database and relaxing it with the learned potential PET-OMat", "slab": {"atoms": 180, "thickness_A": 22.3, "surface_cell": {"a": 10.16, "b": 11.86, "gamma": 114.6}}}, "ground_state": {"method": "r²SCAN", "program": "dft", "energy_above_hull_meV_per_atom": 13, "magnetic_order": "antiferromagnetic"}, "notes_on_the_results": {"notes": ["Those differ slightly, which adds to the error of any difference between the runs, and can by itself fail a check.", "As cut, the slab has an electric field inside, from a polar cut or from charge that passes between its sides, and it wasn't relaxed. Another termination of this face needn't have one. Such a field tilts a slab's levels, and makes its energy depend on its thickness. So its figures are unreliable, and none is given as a value.", "The remaining notes are on the crystal's structure and ground state.", "In its magnetic order, a distortion strains the crystal by up to 1.2% and shifts atoms by up to 0.08 Å, which is averaged out in the structure that is given.", "Without a U, the gap in r²SCAN of a compound with moments on an open d shell can be several times too narrow."], "on_the_method": {"known_error": "None applies, since it gives no value."}}, "run_times": {"this_property": ["The learned potential PET-OMat, first guess at the structure, which DFT may not use (36 atoms): 9 s on 4 vCPUs (AMD EPYC).", "The learned potential PET-OMat, screening and relaxations of candidate slabs, 5 runs: from 9 s (at most 96 atoms) to 9.3 min (at most 200 atoms, 7 faces) on 16 vCPUs (AMD EPYC), summing to 20 min.", "r²SCAN single point, 20 runs (spin-polarised): from 46 s (72 atoms, 6 k-points, cell with vacuum) to 32 min (180 atoms, 30 k-points, cell with vacuum) on 16 vCPUs, summing to 2.4 h.", "r²SCAN single point (36 atoms, 480 k-points, spin-polarised): 4.3 min on 16 vCPUs (AMD EPYC).", "r²SCAN single point, 4 runs (spin-polarised): from 6 s (72 atoms, 12 k-points, cell with vacuum) to 17 s (72 atoms, 48 k-points, cell with vacuum) on one H100 GPU, summing to 47 s.", "r²SCAN single point (36 atoms, 84 k-points, spin-polarised): 2.6 min on 4 vCPUs (Intel Xeon 6975P-C).", "r²SCAN relaxation in a fixed cell, 3 runs (72 atoms, spin-polarised, cell with vacuum): from 2.5 min (9 k-points, 7 steps) to 10 min (20 k-points, 6 steps) on 16 vCPUs, summing to 17 min.", "r²SCAN relaxation in a fixed cell, 2 runs (72 atoms, spin-polarised, cell with vacuum): 12 s (20 k-points, 5 steps) and 13 s (9 k-points, 10 steps) on one H100 GPU.", "r²SCAN relaxation in a fixed cell, 5 runs (108 atoms, spin-polarised, cell with vacuum): from 4.7 min (9 k-points, 8 steps) to 20 min (16 k-points, 8 steps) on 16 vCPUs, summing to 62 min.", "r²SCAN relaxation in a fixed cell (180 atoms, 16 k-points, spin-polarised, cell with vacuum, 11 steps): 21 min on 32 vCPUs (Intel Xeon).", "r²SCAN single point with band energies, 5 runs (spin-polarised): from 15 s (36 atoms, 16 k-points, bands at 1 k-point) to 40 min (108 atoms, 48 k-points, bands at 17 k-points, cell with vacuum) on 16 vCPUs, summing to 61 min.", "HSE06 single point with band energies (36 atoms, 16 k-points, bands at 2 k-points, spin-polarised): 3.4 min on 16 vCPUs (Intel Xeon).", "HSE06 single point, 2 runs (72 atoms, spin-polarised, cell with vacuum): 3.7 min (4 k-points) and 16 min (6 k-points) on 16 vCPUs (AMD EPYC).", "HSE06 single point (108 atoms, 4 k-points, spin-polarised, cell with vacuum): 5.6 min on 32 vCPUs (AMD EPYC).", "HSE06 single point (72 atoms, 6 k-points, spin-polarised, cell with vacuum): 3.3 h on 32 vCPUs (AMD EPYC).", "Together these used 208 vCPU-hours and 71 s of an H100.", "These runs were for 5 cuts of its faces together."]}}